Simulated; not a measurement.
{"formula": "FeAlSb6", "space_group": "C2/m", "property": "band gap", "method": {"name": "HSE06, without phonons or spin–orbit coupling", "program": "dft", "known_error": "In our tests HSE06 closed several narrow gaps, of up to 0.3 eV, and an optical one of 0.75 eV. A zero can also be false where the real crystal has a lower symmetry."}, "notes": ["The run keeps the crystal's symmetry, so it could miss a gap that needs orbitals or charges to order.", "The remaining notes are on the crystal's structure and ground state.", "r²SCAN puts the magnetic metals Cr, Fe and Co too low in energy beside many of their compounds, so one that has been made can seem unstable, most of all where that element is among its competing phases.", "r²SCAN+rVV10 can give a metal moments that are too large, or that the real one lacks, and can choose the wrong order."], "structure": {"cell": {"a": 13.221, "b": 9.381, "c": 9.424, "beta": 134.55}, "sites": [["Fe", "4e", 0.25, 0.25, 0], ["Al", "4f", 0.25, 0.25, 0.5], ["Sb", "4i", 0.146, 0, 0.2903], ["Sb", "4i", 0.1563, 0, 0.9847], ["Sb", "8j", 0.0164, 0.3423, 0.6684], ["Sb", "8j", 0.1572, 0.348, 0.1414]], "relaxed_in": "r²SCAN+rVV10", "starting_structure": "a calculated one from the Alexandria database"}, "values": {"band_gap_eV": 0.0}, "ground_state": {"method": "r²SCAN+rVV10", "program": "dft", "energy_above_hull_meV_per_atom": 116, "band_gap_eV": 0.0, "band_gap_with_spin_orbit_eV": 0.0, "magnetic_order": "antiferromagnetic"}, "run_times": {"this_property": ["HSE06 single point with band energies (32 atoms, 12 k-points, bands at 8 k-points, spin-polarised): 5.0 min on 32 vCPUs (Intel Xeon).", "HSE06 single point (32 atoms, 12 k-points, spin-polarised): 3.3 min on 32 vCPUs (Intel Xeon).", "Together these used 4.4 vCPU-hours."]}}